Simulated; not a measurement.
{"material": "amorphous SiO₂/largely crystalline HfO₂ with an oxide layer of 50% Al and 50% Ta", "family": "dipole layers between amorphous silica and largely crystalline hafnia", "design": {"dopant": "Ta", "codopant": "Al", "share": 50}, "added_cations_1e14_per_cm2": {"Al": 3.63, "Ta": 3.63}, "method": "Learned potentials made this structure. NEP89 quenched the two films, and PET-MAD relaxed them, and then, with every mass set to 25 u, melted the middle of the stack at 5000 K, held it at 3200 K for 4.5 ps, cooled it to 1400 K in 9 ps and then to 100 K, and relaxed it. r²SCAN at 500 eV (PAW, Γ point, dipole correction) then relaxed it for up to 12 steps, towards 0.12 eV/Å. Atoms tagged 0 stayed where the potentials put them, and those tagged 2 moved as one body. The undoped stacks' and crystalline oxides' values were calculated beforehand in the DFT code, with the same PAW files. A threshold shift is the vacuum step of a blank, which is the same stack with a layer of HfO₂, less this stack's.", "check_against_measurements": "This method missed its check: for six elements, differences between mean shifts were 0.32 V off, where 0.25 was allowed and predicting no change gives 0.44. That supports a large change's direction, and not its size. The other quantities are unchecked. Measured with Al alone, in other stacks: +40 mV for each 10¹⁴/cm² (Suarez-Segovia et al., IEEE Electron Device Letters), and +0.12 V for 0.56 nm of its oxide (Zheng et al., IEEE Transactions on Electron Devices, 2022).", "limits": "There is no silicon channel, gate metal or fixed charge, and the layer was put at the interface by hand. The potentials have no explicit long-range electrostatics. PET-MAD's energies favour large dipoles more than r²SCAN's do, so it probably exaggerates differences between layers. The slab's free faces can set its gap. The melt's height is fixed by an assumed volume for each oxide, which the added thickness mostly repeats.", "note": "This is one small glass. Its step scatters from glass to glass by 0.6 to 1.2 V, depending on the layer, so only the mean of many is a prediction. A state's shares are as the DFT code divides it among the atoms, and another division would give other shares.", "zero_of_the_shifts": "The blank only adds HfO₂ to HfO₂, which should shift nothing, yet its vacuum step lies 0.26 ± 0.05 V from that of the stack with no layer, for an unknown cause. So the zero of these shifts is unsure by about that much, and those from the blank were mostly more negative than the measured ones.", "threshold_shift_of_all_cells_V": {"mean": 0.101, "standard_error": 0.066, "cells": 125, "mean_from_the_stack_with_no_layer": 0.368}, "r2SCAN": {"vacuum_step_hafnia_less_silica_eV": -1.317, "slab_gap_eV": 3.95, "highest_filled_state_shares": {"O": 0.94, "Si": 0.0, "Hf": 0.05, "Al": 0.01, "Ta": 0.0}, "lowest_empty_state_shares": {"O": 0.39, "Si": 0.0, "Hf": 0.13, "Al": 0.0, "Ta": 0.48}, "threshold_shift_V": 0.31, "largest_force_left_eV_per_angstrom": 0.105, "dopants": {"Al": {"effective_coordination_number": 4.23, "oxygen_bond_angstrom": 1.799, "share_of_its_oxygens_on_Si": 0.2, "share_of_its_oxygens_on_Hf": 0.53}, "Ta": {"effective_coordination_number": 4.48, "oxygen_bond_angstrom": 1.896, "share_of_its_oxygens_on_Si": 0.06, "share_of_its_oxygens_on_Hf": 0.59}}, "Si_O_Si_bridges": 45, "oxygens_on_one_Si": 6, "O_O_bonds": 0}, "structure_from_the_learned_potentials": {"cell_angstrom": [10.5, 10.5, 29.0], "elements": "O Si O Si O O O O O O Si O Si O O O O Si O Si O O O Si O O Si O O O O Si Si Si O O Si O Si O O O O O O O Si Si Si O Si O Si Si O Si O O O O Si O Si Si O O O O O O Si O O Hf O O Hf Hf Hf Hf O Hf O O Hf O Hf Hf Hf Hf O Hf O O O Hf O O Hf Hf O O O O O O O O O O O Hf Hf O O O O O Hf O Hf Hf O Hf Hf O O O Hf O O O O O O O Hf O O O O O O O O Al O Al O O Ta Al Ta O O O O O O Ta O Al O O O O Ta O", "tags": "011100111010010010100100011001100000111000110001110100000111101111111011211212222112122221111221122112222122121211212221211211122221121111121211111111111111111111111111", "positions_angstrom": [[3.092, 1.121, 7.549], [0.002, 8.7, 11.185], [5.418, 7.763, 11.462], [5.666, 9.207, 10.751], [2.183, 6.984, 5.758], [3.866, 6.94, 7.798], [1.754, 2.233, 9.521], [9.891, 8.206, 9.776], [2.7, 0.337, 11.974], [9.058, 6.115, 8.467], [2.644, 9.751, 10.753], [5.565, 9.463, 7.39], [1.804, 0.98, 8.514], [0.428, 6.115, 10.596], [3.583, 2.873, 5.735], [0.832, 9.074, 6.396], [10.121, 3.705, 9.658], [8.568, 6.41, 6.956], [1.871, 10.166, 9.41], [7.041, 9.083, 7.952], [3.903, 4.361, 8.032], [9.758, 8.031, 12.514], [1.005, 6.893, 8.069], [4.42, 4.039, 6.518], [9.868, 6.897, 6.067], [7.058, 8.024, 16.013], [6.779, 1.01, 12.751], [9.535, 0.22, 5.388], [8.294, 2.97, 8.017], [0.077, 2.201, 11.675], [4.154, 9.516, 10.257], [8.001, 0.454, 5.921], [0.483, 0.132, 6.123], [3.167, 1.306, 5.944], [6.786, 10.088, 5.183], [8.024, 4.979, 6.334], [1.872, 5.663, 11.236], [7.679, 6.628, 11.576], [6.935, 3.905, 12.156], [7.524, 7.674, 7.198], [7.779, 2.079, 5.742], [0.487, 0.898, 7.57], [6.785, 9.006, 9.56], [6.785, 5.086, 15.877], [7.997, 10.326, 7.45], [5.934, 3.531, 6.724], [3.774, 6.914, 6.154], [8.608, 3.101, 9.597], [0.825, 3.061, 10.543], [1.629, 8.575, 11.299], [7.532, 3.424, 6.666], [5.469, 5.919, 9.623], [3.947, 5.738, 8.905], [5.308, 9.598, 5.793], [4.627, 8.132, 5.442], [0.841, 7.464, 6.545], [4.285, 0.281, 5.376], [8.587, 1.554, 10.132], [6.169, 10.432, 11.687], [10.136, 10.235, 11.262], [9.416, 1.124, 11.448], [4.343, 5.45, 5.69], [10.354, 6.749, 9.218], [6.07, 6.325, 11.1], [7.659, 3.905, 10.654], [3.151, 4.443, 14.597], [1.753, 4.062, 11.372], [2.904, 5.96, 10.049], [8.429, 1.047, 12.725], [1.712, 0.873, 5.311], [8.212, 7.443, 12.893], [6.209, 2.457, 12.33], [3.666, 3.014, 21.81], [6.644, 8.368, 18.055], [1.448, 3.949, 16.611], [8.866, 8.26, 23.765], [1.022, 8.257, 18.679], [10.163, 3.009, 23.393], [2.252, 8.261, 22.292], [4.915, 3.009, 23.395], [6.387, 10.009, 22.003], [6.019, 9.318, 14.761], [3.546, 7.231, 15.302], [8.915, 6.508, 21.807], [8.88, 9.957, 19.688], [8.866, 1.262, 23.765], [10.163, 6.508, 23.393], [10.164, 10.008, 23.394], [7.5, 1.259, 22.289], [0.478, 5.612, 16.834], [2.423, 8.258, 20.209], [3.89, 2.869, 19.636], [4.871, 1.141, 19.584], [8.915, 10.008, 21.808], [3.617, 8.262, 23.768], [10.459, 8.111, 14.823], [10.051, 8.242, 20.015], [3.617, 4.766, 23.769], [2.251, 4.762, 22.293], [3.791, 6.211, 19.636], [2.521, 6.742, 18.033], [0.807, 4.76, 23.815], [3.617, 1.262, 23.768], [8.866, 4.761, 23.766], [1.138, 6.511, 22.004], [10.131, 2.866, 18.883], [8.917, 3.01, 21.807], [6.06, 8.258, 23.813], [2.697, 9.375, 17.88], [6.388, 3.009, 22.004], [1.556, 9.18, 14.372], [4.914, 10.008, 23.394], [1.031, 1.613, 18.453], [7.569, 8.247, 20.081], [6.059, 1.259, 23.816], [4.988, 4.6, 19.212], [1.137, 3.01, 22.006], [1.138, 10.011, 22.005], [7.501, 4.759, 22.29], [0.234, 10.296, 18.894], [2.25, 1.261, 22.293], [8.892, 6.57, 19.696], [9.229, 5.148, 16.114], [7.5, 8.26, 22.29], [3.736, 10.016, 19.679], [2.62, 4.71, 20.161], [2.85, 2.412, 17.968], [3.666, 10.011, 21.81], [4.914, 6.509, 23.393], [6.387, 6.509, 22.003], [3.666, 6.512, 21.809], [7.877, 6.704, 17.934], [0.099, 6.12, 18.766], [0.808, 8.26, 23.817], [7.901, 4.865, 20.225], [2.319, 1.234, 20.133], [8.28, 3.041, 19.476], [8.728, 6.868, 14.356], [7.158, 3.494, 18.002], [0.808, 1.259, 23.817], [0.14, 7.86, 16.804], [6.059, 4.758, 23.815], [4.879, 8.399, 19.261], [9.338, 9.796, 15.048], [5.117, 9.261, 16.728], [8.091, 4.052, 15.146], [0.829, 1.183, 13.903], [2.63, 6.064, 14.255], [7.117, 8.528, 13.313], [7.899, 4.182, 13.403], [3.102, 3.198, 15.966], [5.924, 4.663, 17.466], [3.822, 7.883, 16.985], [8.758, 2.461, 15.361], [3.216, 1.527, 15.049], [7.84, 9.889, 18.032], [0.555, 1.129, 16.589], [1.05, 6.335, 14.993], [6.485, 0.649, 14.292], [2.603, 0.148, 13.859], [4.68, 3.678, 16.717], [7.888, 6.47, 16.067], [5.088, 6.545, 17.619], [5.757, 5.043, 12.05], [7.877, 1.202, 20.176], [4.177, 9.619, 14.026], [9.952, 1.059, 15.122], [2.353, 6.321, 12.585]]}, "structure_after_r2SCAN": {"cell_angstrom": [10.5, 10.5, 29.0], "elements": "O Si O Si O O O O O O Si O Si O O O O Si O Si O O O Si O O Si O O O O Si Si Si O O Si O Si O O O O O O O Si Si Si O Si O Si Si O Si O O O O Si O Si Si O O O O O O Si O O Hf O O Hf Hf Hf Hf O Hf O O Hf O Hf Hf Hf Hf O Hf O O O Hf O O Hf Hf O O O O O O O O O O O Hf Hf O O O O O Hf O Hf Hf O Hf Hf O O O Hf O O O O O O O Hf O O O O O O O O Al O Al O O Ta Al Ta O O O O O O Ta O Al O O O O Ta O", "tags": "011100111010010010100100011001100000111000110001110100000111101111111011211212222112122221111221122112222122121211212221211211122221121111121211111111111111111111111111", "positions_angstrom": [[3.092, 1.121, 7.549], [-0.026, 8.576, 11.197], [5.404, 7.577, 11.43], [5.623, 9.02, 10.713], [2.183, 6.984, 5.758], [3.866, 6.94, 7.798], [1.718, 2.189, 9.557], [9.858, 8.169, 9.766], [2.713, 0.13, 11.94], [9.058, 6.115, 8.467], [2.625, 9.603, 10.677], [5.565, 9.463, 7.39], [1.804, 0.98, 8.514], [0.412, 6.047, 10.555], [3.583, 2.873, 5.735], [0.832, 9.074, 6.396], [10.051, 3.622, 9.729], [8.568, 6.41, 6.956], [1.869, 10.128, 9.368], [7.041, 9.083, 7.952], [3.903, 4.361, 8.032], [9.724, 7.806, 12.466], [1.005, 6.893, 8.069], [4.42, 4.039, 6.518], [9.868, 6.897, 6.067], [6.852, 7.526, 15.896], [6.682, 0.777, 12.757], [9.535, 0.22, 5.388], [8.294, 2.97, 8.017], [0.021, 2.097, 11.72], [4.118, 9.294, 10.18], [8.001, 0.454, 5.921], [0.483, 0.132, 6.123], [3.167, 1.306, 5.944], [6.786, 10.088, 5.183], [8.024, 4.979, 6.334], [1.843, 5.583, 11.208], [7.663, 6.408, 11.499], [6.822, 3.656, 12.125], [7.524, 7.674, 7.198], [7.779, 2.079, 5.742], [0.487, 0.898, 7.57], [6.774, 8.914, 9.546], [6.639, 4.609, 15.772], [7.997, 10.326, 7.45], [5.934, 3.531, 6.724], [3.774, 6.914, 6.154], [8.572, 2.96, 9.6], [0.764, 2.973, 10.59], [1.602, 8.432, 11.225], [7.532, 3.424, 6.666], [5.477, 5.81, 9.583], [3.947, 5.738, 8.905], [5.308, 9.598, 5.793], [4.627, 8.132, 5.442], [0.841, 7.464, 6.545], [4.285, 0.281, 5.376], [8.633, 1.395, 10.091], [6.086, 10.23, 11.672], [10.146, 10.109, 11.368], [9.388, 0.989, 11.464], [4.343, 5.45, 5.69], [10.35, 6.728, 9.202], [6.056, 6.14, 11.075], [7.528, 3.664, 10.625], [2.955, 3.986, 14.495], [1.7, 3.991, 11.377], [2.904, 5.909, 10.057], [8.34, 0.857, 12.695], [1.712, 0.873, 5.311], [8.18, 7.203, 12.829], [6.077, 2.22, 12.346], [3.405, 2.425, 21.689], [6.441, 7.813, 17.959], [1.236, 3.446, 16.489], [8.605, 7.672, 23.644], [0.795, 7.735, 18.593], [9.902, 2.42, 23.272], [1.991, 7.673, 22.171], [4.654, 2.421, 23.274], [6.126, 9.421, 21.882], [5.926, 8.97, 14.718], [3.452, 6.769, 15.219], [8.654, 5.92, 21.686], [8.65, 9.404, 19.572], [8.605, 0.674, 23.644], [9.902, 5.92, 23.272], [9.903, 9.42, 23.273], [7.239, 0.671, 22.168], [0.336, 5.139, 16.733], [2.207, 7.651, 20.096], [3.673, 2.348, 19.525], [4.642, 0.608, 19.498], [8.654, 9.42, 21.687], [3.356, 7.674, 23.647], [10.383, 7.706, 14.773], [9.813, 7.689, 19.914], [3.356, 4.177, 23.648], [1.99, 4.174, 22.172], [3.533, 5.668, 19.525], [2.305, 6.216, 17.882], [0.546, 4.171, 23.694], [3.356, 0.674, 23.646], [8.606, 4.172, 23.645], [0.877, 5.923, 21.883], [9.902, 2.3, 18.779], [8.656, 2.421, 21.686], [5.799, 7.67, 23.692], [2.486, 8.862, 17.798], [6.127, 2.42, 21.883], [1.477, 8.776, 14.334], [4.653, 9.42, 23.273], [0.815, 1.068, 18.354], [7.331, 7.672, 19.961], [5.798, 0.67, 23.695], [4.77, 4.072, 19.128], [0.877, 2.421, 21.885], [0.877, 9.423, 21.884], [7.24, 4.171, 22.168], [0.001, 9.755, 18.787], [1.989, 0.672, 22.172], [8.675, 6.002, 19.579], [9.09, 4.727, 15.974], [7.239, 7.671, 22.169], [3.519, 9.489, 19.578], [2.381, 4.148, 20.03], [2.63, 1.912, 17.867], [3.405, 9.422, 21.688], [4.653, 5.92, 23.272], [6.126, 5.92, 21.882], [3.406, 5.924, 21.688], [7.687, 6.17, 17.807], [-0.114, 5.587, 18.66], [0.548, 7.671, 23.696], [7.689, 4.288, 20.106], [2.085, 0.655, 20.013], [8.047, 2.463, 19.359], [8.65, 6.523, 14.251], [6.958, 2.985, 17.881], [0.548, 0.67, 23.696], [-0.065, 7.388, 16.735], [5.798, 4.17, 23.694], [4.644, 7.863, 19.135], [9.211, 9.373, 14.945], [4.938, 8.793, 16.655], [7.969, 3.602, 15.068], [0.737, 0.782, 13.82], [2.516, 5.645, 14.191], [7.089, 8.285, 13.261], [7.834, 3.86, 13.342], [2.914, 2.739, 15.876], [5.759, 4.192, 17.353], [3.655, 7.4, 16.911], [8.644, 2.028, 15.308], [3.126, 1.054, 15.014], [7.632, 9.338, 17.913], [0.41, 0.613, 16.479], [0.94, 5.91, 14.931], [6.387, 0.332, 14.277], [2.521, -0.261, 13.786], [4.471, 3.25, 16.631], [7.74, 6.017, 15.929], [4.913, 6.028, 17.53], [5.705, 4.859, 12.019], [7.628, 0.627, 20.058], [4.113, 9.222, 13.932], [9.826, 0.628, 14.998], [2.304, 6.192, 12.586]]}, "run_times": ["melt and quench of 2 cells with the learned potential PET-MAD, 64 runs (168 atoms): 2,241 to 5,120 s each on 4 vCPUs (AMD EPYC, Intel Xeon).", "r²SCAN relaxation, 128 runs (168 atoms): 85 to 1,260 s each on 16 vCPUs (AMD EPYC, Intel Xeon).", "HSE06 single point, 3 runs (168 atoms): 426 to 1,190 s each on 16 vCPUs (AMD EPYC, Intel Xeon)."]}